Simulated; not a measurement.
{"formula": "BaSrZn2O2Te2", "space_group": "P3m1", "property": "large polarons", "method": {"name": "r²SCAN, by Fröhlich's model and Feynman's solution of it, from the band masses, the Born charges and the vibrations at Γ", "program": "dft", "known_error": "In our tests on six simple semiconductors and halides, the electrons' coupling lay within 20% of the value that follows from measurements in five (listed by Devreese, arXiv:cond-mat/0004497) and was half of it in CuCl (whose measured phonon we took from memory), and holes, edges of d or f bands and compounds of Pb, Bi or Po weren't tested."}, "notes": ["Spin–orbit coupling is left out. Where an edge is made of the levels of Te, other than s levels, it can change that carrier's mass severalfold, and the other values change with the mass.", "Masses are in electron masses, at the polar phonons' energy from each band edge, and α is the Fröhlich coupling. The model leaves out short-range forces, which can trap a carrier whatever its α.", "The remaining notes are on the crystal's structure and ground state.", "The gap in r²SCAN is typically 20 to 30% too narrow, by our tests.", "With spin–orbit coupling a gap in r²SCAN is usually too narrow, so it needn't be nearer the real one than the gap without."], "structure": {"cell": {"a": 4.253, "c": 12.599}, "sites": [["Ba", "1a", 0, 0, 0], ["Sr", "1b", "1/3", "2/3", 0.5003], ["Zn", "1c", "2/3", "1/3", 0.3066], ["Zn", "1c", "2/3", "1/3", 0.7916], ["O", "1c", "2/3", "1/3", 0.4566], ["O", "1c", "2/3", "1/3", 0.942], ["Te", "1a", 0, 0, 0.7074], ["Te", "1b", "1/3", "2/3", 0.222]], "relaxed_in": "r²SCAN", "starting_structure": "a calculated one from the Open Quantum Materials Database"}, "values": {"electron_frohlich_coupling": 0.94, "electron_polaron_binding_meV": 30, "electron_polaron_mass_m_e": 0.25, "hole_frohlich_coupling": 1.69, "hole_polaron_binding_meV": 55, "hole_polaron_mass_m_e": 1.1, "mean_longitudinal_polar_phonon_meV": 32}, "ground_state": {"method": "r²SCAN", "program": "dft", "energy_above_hull_meV_per_atom": 29, "magnetic_order": "none"}, "notes_on_the_results": {"notes": ["ε∞ is 5.48 and ε₀ is 11.2, and 1/ε∞ − 1/ε₀, as a mean over directions, is 0.0937. The longitudinal polar modes that screen most lie between 17 and 68 meV. One mean stands for them only roughly.", "Electrons, at Γ: the conductivity mass is 0.21, and α uses ⟨√m⟩² = 0.22. Summed over the polar modes, α is 0.94, and with a mean phonon of 32 meV the length √(ħ/2mω) is 23.5 Å. The polaron is bound by 30.3 meV, and its mass is 0.25.", "Holes, at Γ: the conductivity mass is 0.79, and α uses ⟨√m⟩² = 0.68, over 2 bands. Summed over the polar modes, α is 1.69, and with a mean phonon of 32 meV the length √(ħ/2mω) is 13.3 Å. The polaron is bound by 54.9 meV, and its mass is 1.1. With the band's anisotropy, the coupling is taken to add to the polaron's mass as α = 1.97 would in a round band. The bands' mixing, which is left out, would make the polaron heavier. By direction and band, the masses run from about 0.14 to 3.6 or more, so one mass stands for them only roughly."]}, "run_times": {"this_property": ["r²SCAN DFPT Γ-point phonons, permittivity and Born charges with their ground state (8 atoms, 144 k-points, further k-points of its own for the field's response): 44 s on 16 vCPUs (AMD EPYC).", "r²SCAN single point with band energies (8 atoms, 54 k-points, bands at 56 k-points): 18 s on 4 vCPUs (AMD EPYC).", "Together these used 13 vCPU-minutes."]}}